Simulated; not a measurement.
{"formula": "EuOF", "space_group": "R-3m", "property": "electronic permittivity and Born charges", "method": {"name": "HSE06 perturbation theory, with the ions held, on the structure from r²SCAN, in its magnetic order", "program": "dft", "known_error": "In our tests of HSE06 on 15 magnetic insulators, beside four in which it gave no value or didn't finish, the electronic permittivity was typically 6% from the measured one, and no crystal's mean error was much over 10%, except in two compounds of Eu, whose values were 20 and 51% too high."}, "notes": ["The indices and the reflectance, at normal incidence, hold well below the gap and above the vibrations, and the polarisability is by Clausius and Mossotti's relation. A single permittivity is a mean over directions, and the single index and the reflectance follow from the mean electronic permittivity. The principal indices are listed lowest first, and the birefringence is their spread.", "Tensors have x along a and y in the plane of a and b, and a Born tensor is that of the atom at its site's listed position, with a row for each direction of the field.", "The structure's stability wasn't tested in HSE06.", "The remaining notes are on the crystal's structure and ground state.", "r²SCAN puts Eu's filled 4f levels too high, which narrows the gap of a compound of divalent Eu or closes it, and its volume can be 5% too small. It also binds trivalent Eu too weakly, by about 0.6 eV for each Eu atom beyond its usual error, in our test against measurement.", "Beside the open 4f shell of trivalent Ce, Eu or Yb, the gap in r²SCAN usually opens at the 4f levels, and was 4 to 8 times too narrow in our tests on five oxides.", "r²SCAN can choose the wrong magnetic order, or give one to a crystal that really has none."], "caution": "Some of these results are doubtful; see the notes after them.", "structure": {"cell": {"a": 3.892, "c": 19.261}, "sites": [["Eu", "6c", 0, 0, 0.2421], ["O", "6c", 0, 0, 0.1224], ["F", "6c", 0, 0, 0.3705]], "relaxed_in": "r²SCAN", "starting_structure": "a calculated one from the Materials Project"}, "values": {"electronic_permittivity": 3.32, "refractive_index": 1.82, "principal_refractive_indices": [1.781, 1.843, 1.843], "birefringence": 0.062, "reflectance_below_the_gap": 0.085, "electronic_polarisability_Å3_per_formula_unit": 4.39, "electronic_permittivity_tensor": [[3.4, 0, 0], [0, 3.4, 0], [0, 0, 3.17]], "born_charges_e": [{"site": "Eu", "mean": 3.73, "tensor": [[3.8, 0, 0], [0, 3.8, 0], [0, 0, 3.59]]}, {"site": "O", "mean": -2.28, "tensor": [[-2.48, 0, 0], [0, -2.48, 0], [0, 0, -1.89]]}, {"site": "F", "mean": -1.45, "tensor": [[-1.32, 0, 0], [0, -1.32, 0], [0, 0, -1.71]]}]}, "ground_state": {"method": "r²SCAN", "program": "dft", "energy_above_hull_meV_per_atom": 0, "magnetic_order": "antiferromagnetic", "kind_of_order_is_decided_in_this_method": false}, "notes_on_the_results": {"notes": ["Where the gap without exact exchange is narrow or closed, as it is here, HSE06's electronic permittivity can be far off.", "The remaining notes are on the crystal's structure and ground state.", "Its Eu has a moment of about 6 μB, which marks it as trivalent, or nearly so. The real trivalent ion has no moment in its ground state, since its orbital moment, which is left out here, cancels its spin. r²SCAN also puts its one empty majority-spin 4f level at or just above the Fermi level, which closes any real gap or makes it far too narrow.", "The magnetic order is undecided, since the lowest states are too close to rank with confidence.", "The gap depends on the order: in r²SCAN and on the same k-points, another state, with a net moment of 6.0 μB per formula unit, has a gap that is 0.15 eV narrower."]}, "run_times": {"this_property": ["HSE06 single point (12 atoms, 64 k-points, spin-polarised): 32 s on 16 vCPUs (Intel Xeon).", "HSE06 DFPT permittivity and Born charges with their ground state (12 atoms, 64 k-points, further k-points of its own for the field's response, spin-polarised): 4.1 min on 32 vCPUs (Intel Xeon).", "Together these used 2.3 vCPU-hours."]}}